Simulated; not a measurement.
{"formula": "Ag2S", "space_group": "P2_12_12_1", "property": "band gap", "method": {"name": "HSE06, without phonons or spin–orbit coupling, but for the values that name the coupling", "program": "dft", "known_error": "In our tests on 80 compounds of Cu or Ag, HSE06 missed the measured gap by 0.35 eV on average, and was usually too narrow."}, "notes": ["The change that spin–orbit coupling makes to the gap is from HSE06 made self-consistent with it.", "Coordinates of k are in the reciprocal axes of the conventional cell.", "The remaining notes are on the crystal's structure and ground state.", "A real form can lie above another if it is made at high pressure or temperature. DFT can also misrank two forms, as r²SCAN puts rutile above anatase, and hcp Co above bcc.", "r²SCAN puts Cu's and Ag's filled d levels too high, so such a compound's gap is typically 0.6 to 1.1 eV too narrow, and can close."], "caution": "Some of these results are doubtful; see the notes after them.", "structure": {"cell": {"a": 4.327, "b": 6.922, "c": 7.329}, "sites": [["Ag", "4a", 0.0104, 0.2264, 0.3576], ["Ag", "4a", 0.1538, 0.6115, 0.5451], ["S", "4a", 0.122, 0.9961, 0.6562]], "relaxed_in": "r²SCAN", "starting_structure": "a calculated one from the Materials Project"}, "values": {"band_gap_eV": 0.08, "gap_type": "direct", "valence_top_at": "Γ", "conduction_bottom_at": "Γ", "least_direct_gap_eV": 0.08, "band_gap_with_spin_orbit_eV": 0.07, "valence_top_with_spin_orbit_at": "near k = (0, 0, 0.02)", "conduction_bottom_with_spin_orbit_at": "near k = (0, 0, 0.02)", "least_direct_gap_with_spin_orbit_eV": 0.07}, "measured": ["Measured on Ag2S (α, monoclinic): band gap 1.0 eV (298 K, approximate value).", "Measured on Ag2S (P21/c): band gap 1.14 eV.", "Measured on Ag2S (P21/c): band gap 1.0 eV (300 K).", "Measured on Ag2S (P21/c): band gap 1.0 eV (diffuse reflectance spectroscopy).", "Measured on Ag2S (P21/c): band gap 1.1 eV (approximate value).", "Measured on Ag2S (α, P21/c): band gap 0.9 eV (bulk, approximate value)."], "ground_state": {"method": "r²SCAN", "program": "dft", "energy_above_hull_meV_per_atom": 21, "band_gap_eV": 0.0, "magnetic_order": "none"}, "notes_on_the_results": {"notes": ["In so narrow a gap the coupling may have inverted the bands, which this calculation doesn't check.", "The remaining notes are on the crystal's structure and ground state.", "The crystal lies 21 meV per atom above another structure of this formula, one from the Materials Project in space group Cmcm."]}, "run_times": {"this_property": ["HSE06 single point with band energies, 7 runs (12 atoms): from 71 s (45 k-points, bands at 7 k-points) to 2.0 min (64 k-points, bands at 4 k-points) on 16 vCPUs (AMD EPYC), summing to 11 min.", "HSE06 single point, 2 runs (12 atoms): 45 s (45 k-points) and 60 s (64 k-points) on 16 vCPUs.", "r²SCAN+SOC single point with band energies (12 atoms, 128 k-points, with a search for the band edges over many further k-points): 28 s on 16 vCPUs (AMD EPYC).", "HSE06+SOC single point with band energies, 4 runs (12 atoms, 45 k-points): from 3.1 min (bands at 2 k-points) to 9.5 min (bands at 11 k-points) on 32 vCPUs (AMD EPYC), summing to 22 min.", "Together these used 15 vCPU-hours."]}}